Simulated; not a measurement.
{"formula": "K2Hg(CN)4", "space_group": "Fd-3m", "property": "relaxed structure and ground state", "method": {"name": "RPBE", "program": "dft", "in_general": "The crystal is relaxed with density functional theory in a plane-wave PAW code, using RPBE, a GGA functional, with spin. DFT starts from a learned potential's guess (PET-MAD or PET-OMat) where that lies near the starting structure, and from the starting structure too where the guess goes far. A few collinear magnetic orders are tried wherever a moment survives, and the relaxation keeps the starting symmetry unless such an order lowers it. All this is at 0 K, for perfectly ordered crystals, without zero-point energy, spin–orbit coupling, a Hubbard U or long-range dispersion forces."}, "structure": {"origin_choice": 2, "cell": {"a": 13.333}, "sites": [["K", "16c", 0, 0, 0], ["Hg", "8b", 0.375, 0.375, 0.375], ["C", "32e", 0.2784, 0.2784, 0.2784], ["N", "32e", 0.2276, 0.2276, 0.2276]], "relaxed_in": "RPBE", "starting_structure": "a calculated one from the Materials Project", "before_relaxation": {"space_group": "Fd-3m", "origin_choice": 2, "cell": {"a": 13.026}, "sites": [["K", "16c", 0, 0, 0], ["Hg", "8b", 0.375, 0.375, 0.375], ["C", "32e", 0.2771, 0.2771, 0.2771], ["N", "32e", 0.2251, 0.2251, 0.2251]]}}, "values": {"volume_Å3_per_atom": 26.93, "density_g_per_cm3": 2.15, "formation_energy_eV_per_atom": 0.036, "band_gap_eV": 5.94, "least_direct_gap_eV": 6.01, "magnetic_order": "none"}, "notes_on_the_results": {"notes": ["Relaxed K₂Hg(CN)₄: space group Fd-3m, 22 atoms in the primitive cell, 26.93 Å³ per atom, 2.15 g/cm³", "Neighbours: K has 6 N at 3.06 Å [KN₆ octahedron, angles 78 to 102°]. Hg has 4 C at 2.23 Å [HgC₄ tetrahedron]. C has 1 N at 1.17 Å and 1 Hg at 2.23 Å (N–C–Hg 180°). N has 1 C at 1.17 Å and 3 K at 3.06 Å.", "Formation energy: 0.036 eV per atom, from bcc K (space group Im-3m), fcc Hg (space group Fm-3m, not its usual form), graphite (space group P6_3/mmc) and N₂ molecules.", "Magnetism: no moments survive from a start with parallel spins.", "Band gap (RPBE): 5.94 eV, indirect, from X to Γ. The least direct gap is 6.01 eV, at X."]}, "run_times": {"this_calculation": ["The learned potential PET-MAD, first guess at the structure, which DFT may not use (22 atoms): 12 s on 4 vCPUs (Intel Xeon).", "RPBE single point, 2 runs (22 atoms): 8 s (4×4×4 k-mesh) and 10 s (16 k-points, spin-polarised) on 4 vCPUs (AMD EPYC).", "RPBE relaxation (22 atoms, 16 k-points, 6 steps): 11 s on 4 vCPUs (AMD EPYC).", "RPBE single point with band energies, 2 runs (22 atoms, 16 k-points): 10 s (bands at 18 k-points) and 13 s (bands at 22 k-points) on 4 vCPUs (AMD EPYC).", "Together these used 4.3 vCPU-minutes."]}}